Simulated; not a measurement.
{"formula": "Tl2PuBr6", "space_group": "P-31m", "property": "band gap", "method": {"name": "HSE06, without phonons or spin–orbit coupling", "program": "dft", "known_error": "We have no test on such magnets, and in our tests on four magnetic dioxides of actinides HSE06 missed the measured gap by 0.3 eV on average."}, "notes": ["Whether the gap is direct is judged in the zone of the magnetic cell, which is twice as large as the crystal's primitive cell and folds its bands.", "Spin–orbit coupling, which is left out, splits a partly filled f shell, and may change this gap markedly.", "The remaining notes are on the crystal's structure and ground state.", "A partly filled 5f shell has several states in r²SCAN, and a calculation can end in one that is up to 0.1 eV per atom above the lowest, with another gap and another ranking of the magnetic orders.", "r²SCAN puts the filled 5f levels of plutonium too high and the empty ones too low, so the real gap may be much wider than r²SCAN's, as it was by 1.5 to 2 eV in our tests of three dioxides.", "r²SCAN+rVV10 can choose the wrong magnetic order, or give one to a crystal that really has none."], "caution": "The crystal's structure or ground state is in some doubt; see the notes after the results.", "values": {"band_gap_eV": 1.36, "gap_type": "direct", "least_direct_gap_eV": 1.36, "band_gap_with_spin_orbit_eV": null}, "structure": {"cell": {"a": 7.903, "c": 6.373}, "sites": [["Tl", "2c", "1/3", "2/3", 0], ["Pu", "1a", 0, 0, 0], ["Br", "6k", 0.2842, 0, 0.2534]], "relaxed_in": "r²SCAN+rVV10", "starting_structure": "a calculated one, made by putting other elements into a structure from the Materials Project or the Crystallography Open Database and relaxing it with the learned potential PET-OMat"}, "ground_state": {"method": "r²SCAN+rVV10", "program": "dft", "energy_above_hull_meV_per_atom": 54, "band_gap_eV": 0.59, "band_gap_with_spin_orbit_eV": 0.77, "magnetic_order": "antiferromagnetic", "kind_of_order_is_decided_in_this_method": false}, "notes_on_the_results": {"notes": ["HSE06 with spin–orbit coupling isn't set up here for magnets. The change that the coupling makes in r²SCAN+rVV10 would leave a gap of 1.54 eV, but what it does to this partly filled shell there needn't hold in HSE06.", "The remaining notes are on the crystal's structure and ground state.", "The crystal lies 54 meV per atom above another structure of this formula, one from Alexandria in space group P2_1/c.", "The ground state's moments on plutonium are the spins alone, without the orbital moments that spin–orbit coupling brings. The real moments on plutonium, and their order, may be quite different, or they may vanish.", "The magnetic order is undecided, since the lowest states are too close to rank with confidence.", "The gap depends on the order: in r²SCAN+rVV10 and on the same k-points, another state, with a net moment of 4.0 μB per formula unit, has a gap that is 0.12 eV narrower."]}, "run_times": {"this_property": ["HSE06 single point with band energies, 2 runs (18 atoms, 12 k-points, bands at 7 k-points, spin-polarised): 16 to 24 min each on 32 vCPUs (AMD EPYC).", "PBEsol+U single point, 3 runs (18 atoms, 4 k-points, spin-polarised): 16 s to 4.9 min each on 4 vCPUs (Intel Xeon), summing to 6.2 min.", "PBEsol+U search for the lowest filling of the orbitals (18 atoms, 4 k-points, spin-polarised, light settings): 3.7 min on 4 vCPUs (AMD EPYC 9R45).", "Together these used 22 vCPU-hours."]}}